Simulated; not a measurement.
{"property": "capture of carriers at a defect's level", "host": "zinc-blende GaAs", "formula": "GaAs", "space_group": "F-43m", "defect": "vanadium (V, which isn't a vacancy) on a site of Ga", "symbol": "V_Ga", "level": "(0/-1)", "series": ["Capture at the levels of V_Ga in zinc-blende GaAs", "Capture at the (0/-1) level of V_Ga in zinc-blende GaAs, alone and with a neighbouring defect", "Capture at the (0/-1) level of defects on a site of Ga in zinc-blende GaAs", "Capture at the (0/-1) level of V on a cation's site, in several hosts"], "method": "Every value is calculated by DFT, and not measured, in our plane-wave PAW DFT code. Each is under its method's name: the screened hybrid HSE06; DD-r²SCAN, which is r²SCAN with a share of 1/ε∞ = 0.086 of unscreened exact exchange; the middle-range hybrid HISS; or plain r²SCAN, whose gap is too narrow. The cell has 216 sites, on r²SCAN's lattice, with one mean-value k-point and smooth cutoffs centred on 360 eV (HSE06 and HISS) and 390 eV (DD-r²SCAN and r²SCAN). The defect's runs and the band edges take large frozen cores for As. Each charge's start came from a search of many sites, shapes and spins in r²SCAN and HSE06. HSE06 relaxed those starts. To find two states that a downhill path joins, one charge's structure is then given the other charge and relaxed. Each method relaxed both states at those spins, and followed each along the line through the minima, with closed shells kept unpolarised. Lower electronic states were searched for at both minima's structures, and not at the other points. The points take a looser SCF tolerance than the default, which moved a test's energy by under 0.2 meV. Where the carrier leaves its orbital on the defect, the difference of the two curves is extended as a straight line. Levels have Kumagai and Oba's correction (Phys. Rev. B 89, 195205), and count from that method's own band edges. The ions beyond the cell are added, as a second vibration that a point charge displaces, to the relaxation energies, Huang–Rhys factors, light, barriers and cross-sections. Cross-sections follow Alkauskas, Yan and Van de Walle (Phys. Rev. B 90, 075202), on each method's anharmonic curves. All take HSE06's electron–phonon coupling with the bands within 26 meV of the edge, uncorrected for the cell's charge, and a point charge's Sommerfeld factor at HSE06's harmonic mean mass. That analysis is by our own code. There is no spin–orbit coupling, dispersion term, vibrational entropy or narrowing of the gap by vibrations.", "lab_check": {"result": "This kind missed most of the marks that were set before it was compared with measurements. Only its levels passed. The figures are HSE06's, mostly for Si, Ge and GaN, and no gate oxide or silicon nitride was checked.", "levels": "Passed in HSE06 and DD-r²SCAN, and missed in the other two. 55 of 57 were found, and missed by 0.13 eV on average (10% of the gap), and by up to 0.67. DD-r²SCAN's missed by 0.13, HISS's by 0.18 and r²SCAN's by 0.28. Differences within a host missed by 0.14 eV, which is 90% of their mean size, though those over 0.2 eV had the right sign in 93% of pairs. The only three in oxides (Ga₂O₃ and ZnO) were all about 0.4 eV too shallow (34 to 71% of their depth). HSE06's gaps of GaN and AlN are 8% too narrow, and the other hybrids' 5 to 16% too wide. Oxides' gaps may be further off.", "relaxation_energies": "Missed. 20 were too large by 0.17 eV on average (53% of the measured mean), as an offset and not a factor, and the other hybrids' were larger still. In GaN about 0.07 eV of that comes from how the measured ones are defined. Changes within a host were good to 28%, and those over 0.1 eV had the right sign in 96% of pairs. Ten phonon energies were 37% too low, largely as they leave out the ions beyond the cell.", "light": "Missed. All 16 energies were too low, by 0.45 eV on average (17%; DD-r²SCAN's missed by 12% and HISS's by 11%) and by up to 1.3 in ZnO, though changes over 0.2 eV within a host all had the right sign. Ten widths in GaN were within 11% on average, but their order was unreliable.", "cross_sections": "Missed badly. 30 of 44 got a value. The 16 that release under three times their relaxation energy were off by a median factor of 10, and by up to 10⁵. The other 14 were off by a median factor of about 6,000, and by up to 10¹⁰ or more, nearly all too low, as were all 7 at attractive centres.", "barriers": "Missed. The cross-sections' own had a value for only 11, which missed by 0.02 eV on average, or as much as their size. Of the 16 classical barriers on the curves, 8 were under 0.1 eV, and the rest were 0.12 to 2.3 eV. So a high barrier or a small cross-section here doesn't show that the real capture is slow."}, "known_error": "A random sample, of 69 levels of 25 defects, was repeated in HSE06 in a cell about twice as large, at one k-point. In gaps over 2 eV the levels moved by 0.3% of the gap on average, the relaxation energies by 1.5% of their mean and the barriers by 5% of theirs. In narrower gaps those were 1.3%, 7% and 27%, the last mostly in a few cases. Cross-sections typically moved under twofold, but at worst by over 10⁵ (in Ge). By the later, fuller set of those repeats, about one in nine distances between the minima, and one in seven Huang–Rhys factors, moved by 10% or more. Searching 26 crossings in all coordinates changed their barriers by about 20% of their mean, and lowered 5 by over 0.1 eV. In a small cell, VASP's HSE06 repeated 172 sums of the two relaxation energies to 0.3% of their mean in the wider gaps, and to 0.5% in the narrower. In one more it ended in another electronic state, and was 55% higher. A barrier that rests on an extended curve is rough. Searching 47 defects again, with three times the random moves, found a state that was over 0.1 eV lower at 5 of their 154 stable charges (3%), all in oxides.", "definitions": "Q is the mass-weighted distance along the straight line from the higher charge's minimum (x = 0) to the lower's (x = 1). A charge's relaxation energy is its energy at the other's structure above its own minimum. Its phonon energy is from the cell's curvature along Q about that minimum, and its Huang–Rhys factor counts the phonons in its relaxation. A barrier on the curves is the least classical energy at which the two states meet, with the carrier at its band's edge. Tunnelling or a crossing off the line can make a real activation energy far lower, and a repulsive centre's field adds to it. Marcus's is (released − λ)²/4λ, for the mean relaxation energy λ, where the two are within twofold. A capture is inverted if it releases more than the final charge's relaxation energy. Light's energies are vertical ones, between the level and that band's edge. They're given where they lie in the gap and both charges keep the carrier on the defect, and don't show that it glows. A width is at half height, for a Gaussian. It takes one vibration along the line for all those in the cell, and so is narrower than they would give wherever soft and stiff ones both take part. A cross-section is for direct capture by many phonons alone, into one final structure, and is the coefficient over √(3kT/m), with the density-of-states mass. It leaves out capture through excited or hydrogen-like states, other vibrations, Auger capture and light, so a real one can be far larger. The carrier is taken to be in its band, though many oxides trap holes by themselves. A host's atom between the sites, with an empty site beside it, has sometimes just swung aside by about 1 Å, with its bonds whole. A small v is a vacancy.", "notes_with_values_in_HSE06_unless_they_name_another_method": ["Some of these results are doubtful; see the notes after them."], "band_gap_eV": {"HSE06": 1.35, "DD-r²SCAN": 1.35, "HISS": 1.72, "r²SCAN": 0.96}, "level_above_valence_band_eV": {"HSE06": 1.18, "DD-r²SCAN": 1.22, "HISS": 1.14, "r²SCAN": 1.1}, "distance_between_the_minima_u½Å": {"HSE06": 2.75, "DD-r²SCAN": 2.64, "HISS": 2.49, "r²SCAN": 2.56}, "longest_move_of_an_atom_Å": {"HSE06": 0.19, "DD-r²SCAN": 0.18, "HISS": 0.18, "r²SCAN": 0.18}, "part_of_each_relaxation_energy_from_ions_beyond_the_cell_eV": 0.01, "states": [{"charge": 0, "net_spin_μB": 2, "structure_in_HSE06": "One V lies on a 4-fold site of Ga, with 4 As at 2.47 Å.", "relaxation_energy_eV": {"HSE06": 0.18, "DD-r²SCAN": 0.17, "HISS": 0.19, "r²SCAN": 0.15}, "phonon_energy_meV": {"HSE06": 13, "DD-r²SCAN": 14, "HISS": 15, "r²SCAN": 13}, "Huang_Rhys_factor": {"HSE06": 13.0, "DD-r²SCAN": 12.0, "HISS": 12.0, "r²SCAN": 11.0}}, {"charge": -1, "net_spin_μB": 3, "structure_in_HSE06": "One V lies on a 4-fold site of Ga, with 4 As at 2.50 to 2.51 Å.", "relaxation_energy_eV": {"HSE06": 0.16, "DD-r²SCAN": 0.16, "HISS": 0.18, "r²SCAN": 0.13}, "phonon_energy_meV": {"HSE06": 13, "DD-r²SCAN": 13, "HISS": 15, "r²SCAN": 13}, "Huang_Rhys_factor": {"HSE06": 12.0, "DD-r²SCAN": 11.0, "HISS": 11.0, "r²SCAN": 9.9}}], "electron_capture": {"reaction": "V_Ga(0) + e⁻ → V_Ga(-1)", "centre": "neutral", "energy_released_eV": {"HSE06": 0.18, "DD-r²SCAN": 0.13, "HISS": 0.58, "r²SCAN": -0.14}, "barrier_rests_on_an_extended_curve_in": "HSE06 and HISS", "barrier_on_the_curves_eV": {"HSE06": 0.0, "DD-r²SCAN": 0.0, "HISS": 0.26, "r²SCAN": 0.14}, "Marcus's_barrier_eV": {"HSE06": 0.0, "DD-r²SCAN": 0.0, "HISS": 0.21, "r²SCAN": 0.14}, "emitted_light_eV": {"HISS": 0.4}, "its_width_at_0_K_eV": {"HISS": 0.13}, "absorbed_light_that_frees_the_carrier_eV": {"HSE06": 0.35, "DD-r²SCAN": 0.3, "HISS": 0.77}, "direct_multiphonon_cross_section_at_300_K_cm²": {"HSE06": 1.5e-15, "DD-r²SCAN": 1e-15, "HISS": 9e-19}, "its_range_among_the_hybrids_in_decades": 3.2, "in_HSE06": {"coupling_eV_per_u½Å": 0.0064, "coupling_taken_at": "V_Ga(-1)", "Sommerfeld_factor_at_300_K": 1.0, "coefficient_at_300_K_cm³_per_s": 7e-08, "cross_section_cm²": {"150 K": 2.8e-15, "450 K": 1e-15}, "its_activation_energy_near_300_K_eV": -0.02}}, "hole_capture": {"reaction": "V_Ga(-1) + h⁺ → V_Ga(0)", "centre": "attractive", "energy_released_eV": {"HSE06": 1.18, "DD-r²SCAN": 1.22, "HISS": 1.14, "r²SCAN": 1.1}, "barrier_rests_on_an_extended_curve_in": "DD-r²SCAN and HISS", "barrier_on_the_curves_eV": {"HSE06": 1.41, "DD-r²SCAN": 1.74, "HISS": 1.13, "r²SCAN": 1.56}, "Marcus's_barrier_eV": {"HSE06": 1.5, "DD-r²SCAN": 1.7, "HISS": 1.22, "r²SCAN": 1.62}, "emitted_light_eV": {"HSE06": 1.0, "DD-r²SCAN": 1.05, "HISS": 0.95, "r²SCAN": 0.95}, "its_width_at_0_K_eV": {"HSE06": 0.12, "DD-r²SCAN": 0.12, "HISS": 0.13, "r²SCAN": 0.11}, "absorbed_light_that_frees_the_carrier_eV": {"HSE06": 1.34, "HISS": 1.32}, "doubts_on_the_cross_section": "In HSE06 the capture releases over three times its relaxation energy, where one vibration gives far too little, and other routes usually take over. An attractive centre often captures much faster through its hydrogen-like states.", "direct_multiphonon_cross_section_at_300_K_cm²": {"HSE06": "under 1e-24", "DD-r²SCAN": "under 1e-24", "HISS": "under 1e-24", "r²SCAN": "under 1e-24"}, "in_HSE06": {"coupling_eV_per_u½Å": 0.0063, "coupling_taken_at": "V_Ga(0)", "Sommerfeld_factor_at_300_K": 4.5}}, "agreement_between_methods": {"the_level_lies": {"in the gap's upper half": "HSE06, DD-r²SCAN and HISS", "outside the gap": "r²SCAN"}, "the_lower_barrier_on_the_curves_is": {"the electron's": "HSE06, DD-r²SCAN, HISS and r²SCAN"}, "the_electron's_capture_is": {"inverted": "HSE06 and HISS", "not inverted": "DD-r²SCAN and r²SCAN"}, "the_hole's_capture_is": {"inverted": "HSE06, DD-r²SCAN, HISS and r²SCAN"}, "range_of_λ_among_the_hybrids_as_percent_of_its_mean": 13}, "atoms_in_HSE06": {"orbital_that_takes_the_carrier": "By Löwdin's projections at x = 0.5 and one k-point, which can make like atoms differ, it has 62% on V1 (mostly d) and 11% on As4 (mostly p), and 4% on the half of the atoms that is furthest from the defect.", "bonds_and_near_distances_that_change_most_Å_from_0_to_-1": ["As1–V1 2.469 → 2.505", "As2–V1 2.469 → 2.505", "As3–V1 2.469 → 2.505", "Ga2–As3 2.456 → 2.421", "As2–Ga3 2.456 → 2.421", "Ga1–As1 2.456 → 2.421"], "columns": "atom | place at x = 0, in Å from the defect's middle | move to x = 1, in Å | moments at x = 0 and 1, in μB | Bader charges likewise", "nearest_atoms": ["V1 | 0.00 0.00 0.00 | -0.10 0.10 -0.10 | 2.04 2.59 | 1.26 1.12", "As1 | 1.42 1.44 1.42 | 0.00 -0.05 0.00 | -0.01 0.04 | -0.93 -0.91", "As2 | 1.42 -1.42 -1.44 | 0.00 0.00 0.05 | -0.01 0.04 | -0.93 -0.91", "As3 | -1.44 -1.42 1.42 | 0.05 0.00 0.00 | -0.01 0.04 | -0.93 -0.91", "As4 | -1.43 1.43 -1.43 | -0.11 0.11 -0.11 | -0.01 0.03 | -0.94 -1.00", "Ga1 | 2.83 0.01 2.83 | 0.00 0.01 0.00 | 0.00 0.02 | 0.81 0.81", "Ga2 | -0.01 -2.84 2.83 | -0.01 0.00 0.00 | 0.00 0.02 | 0.81 0.81", "Ga3 | 2.83 -2.84 -0.01 | 0.00 0.00 -0.01 | 0.00 0.02 | 0.81 0.81", "Ga4 | 2.83 2.85 -0.01 | -0.02 -0.03 0.04 | 0.00 0.01 | 0.81 0.80"]}, "curves_in_HSE06": {"columns": "x | Q in u½Å | the cell's energy in eV above its own minimum, of V_Ga(0) | of V_Ga(-1). Brackets mark a point that the curve leaves out, as one charge's electrons are changing their state there or before it, and a dash one that wasn't obtained.", "points": ["-4.13 | -11.36 | 2.577 | –", "-3.00 | -8.25 | 1.392 | –", "-1.95 | -5.36 | 0.595 | –", "-0.93 | -2.57 | 0.138 | (0.407)", "0.00 | 0.00 | 0.000 | 0.147", "0.25 | 0.69 | 0.010 | 0.084", "0.50 | 1.38 | 0.040 | 0.038", "0.75 | 2.06 | 0.091 | 0.009", "1.00 | 2.75 | 0.161 | 0.000", "1.96 | 5.40 | 0.622 | 0.144", "2.96 | 8.14 | 1.402 | 0.601", "3.99 | 10.97 | 2.496 | 1.391", "5.11 | 14.05 | (3.734) | 2.581"]}, "repeats": {"HSE06_in_64_sites_at_one_k_point": {"level_above_valence_band_eV": 1.12, "distance_u½Å": 2.57, "relaxation_energies_eV": [0.16, 0.14], "barriers_eV": {"electron": 0.02, "hole": 1.24}, "sum_of_that_cell's_own_two_relaxation_energies_at_those_structures_eV": {"HSE06 in our DFT code": 0.26, "HSE06 in VASP 6.6.1, at 600 eV": 0.26, "the RPA on HSE06's orbitals, in our DFT code, for which one k-point is rough, above all in a narrow gap": 0.242}}, "HSE06_in_440_sites_at_one_k_point": {"level_above_valence_band_eV": 1.2, "distance_u½Å": 2.95, "relaxation_energies_eV": [0.19, 0.17], "barriers_eV": {"electron": 0.0, "hole": 1.45}, "cross_sections_at_300_K_cm²": {"electron": 8.7e-16, "hole": "under 1e-24"}}, "electron's_barrier_in_HSE06_by_a_search_in_all_coordinates_eV": "0.00, by extrapolation", "hole's_barrier_in_HSE06_by_a_search_in_all_coordinates_eV": "0.95, by extrapolation"}, "host_crystal": {"primitive_cell_Å": ["2.8340 -2.8341 0.0000", "-2.8340 0.0000 -2.8340", "2.8340 2.8341 0.0000"], "supercell_matrix": [[3, 6, 3], [3, 0, 3], [3, 0, -3]], "nearest_image_Å": 17, "means_over_directions_in_r²SCAN": {"optical_permittivity": 11.67, "static_permittivity": 13.6, "mean_longitudinal_optical_phonon_meV": 36}, "masses_of_one_band_and_valley_in_HSE06": {"electron": {"density_of_states": 0.061, "harmonic_mean": 0.061}, "hole": {"density_of_states": 0.58, "harmonic_mean": 0.13}}}, "notes_on_the_results": {"notes_with_values_in_HSE06_unless_they_name_another_method": ["In r²SCAN the level lies outside the gap, so one of the two charges would give up its carrier to a band.", "In this host bonds that should be equal can come out slightly unequal. "]}, "run_times": ["HSE06 relaxation and search for lower electronic states in our DFT code, 3 runs (216 atoms): 40 to 94 s each on one H200.", "HSE06 in our DFT code: both charges' relaxations, the points of both curves, and the searches for lower electronic states, 3 runs (64 to 440 atoms): 129 to 2,159 s each on one H200.", "HSE06 relaxation of the perfect supercell, and band edges in the primitive cell, in our DFT code, 3 runs (64 to 440 atoms): 9 to 25 s each on one H200.", "HSE06 electron–phonon couplings with the band edges in our DFT code, 2 runs (216 to 440 atoms): 352 to 1,620 s each on one H200.", "DD-r²SCAN in our DFT code: both charges' relaxations, the points of both curves, and the searches for lower electronic states (216 atoms): 587 s on one H200.", "DD-r²SCAN relaxation of the perfect supercell, and band edges in the primitive cell, in our DFT code (216 atoms): 16 s on one H200.", "HISS in our DFT code: both charges' relaxations, the points of both curves, and the searches for lower electronic states (216 atoms): 647 s on one H200.", "HISS relaxation of the perfect supercell, and band edges in the primitive cell, in our DFT code (216 atoms): 28 s on one H200.", "r²SCAN in our DFT code: both charges' relaxations, the points of both curves, and the searches for lower electronic states (216 atoms): 2,714 s on 32 vCPUs (AMD EPYC).", "r²SCAN relaxation of the perfect supercell, and band edges in the primitive cell, in our DFT code (216 atoms): 43 s on 32 vCPUs (Intel Xeon).", "HSE06 search for the two states' crossing in all coordinates, in our DFT code (216 atoms): 296 s on one H100.", "HSE06 search for the two states' crossing in all coordinates, in our DFT code (216 atoms): 1,468 s on one H200.", "two points in the RPA on HSE06's orbitals in our DFT code, in the small cell, 2 runs (64 atoms): 1,398 s each on one H200."]}